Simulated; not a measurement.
{"formula": "Tc3Se4I", "space_group": "P2_1/c", "property": "point defect", "of": {"defect": "I vacancy"}, "method": {"name": "DD-RSH-CAM supercell at one k-point, with the atoms held where r²SCAN+rVV10 left them after a search in PBEsol, and corrected for its size", "program": "VASP 6.6.1, with our DFT code for the band gap and the permittivities, and pydefect 0.10.1 for the correction", "known_error": "Seven anion vacancies' levels were 0.2 eV from measured ones on average."}, "notes": ["Charges from +3 to −1 were calculated, in a supercell of 64 atoms whose images lie 11.3 Å apart. There, at one mean-value k-point, away from Γ, VASP relaxed 14 defect structures with PBEsol, and then, with r²SCAN+rVV10, the best at each charge that the defect held. A relaxation stops, often at its first step in the second functional, once it is predicted to gain under 4 meV more in the first or 8 meV in the second, and that gain is counted. One that runs out of steps may have up to 50 meV left. The size correction (after Kumagai and Oba) uses a static permittivity of 8.2 to 11.9 by axis.", "Each charge's spin was chosen at a k-point that splits degenerate levels, and in PBEsol unless another came close there, so a higher one may be the true one.", "The remaining notes are on the crystal's structure and ground state.", "With spin–orbit coupling a gap in r²SCAN+rVV10 is usually too narrow, so it needn't be nearer the real one than the gap without."], "caution": "Some of these results are doubtful; see the notes after them.", "values": {"host_band_gap_eV": 1.56, "stable_charges": null, "transition_levels": [{"charges": "+1/0", "above_valence_band_eV": null, "below_conduction_band_eV": null}, {"charges": "0/-1", "above_valence_band_eV": null, "below_conduction_band_eV": null}]}, "structure": {"cell": {"a": 6.585, "b": 12.039, "c": 11.313, "beta": 115.6}, "sites": [["Tc", "4e", 0.0355, 0.1422, 0.4492], ["Tc", "4e", 0.0412, 0.0564, 0.6606], ["Tc", "4e", 0.3027, 0.5227, 0.0614], ["Se", "4e", 0.2215, 0.7102, 0.9584], ["Se", "4e", 0.2679, 0.0662, 0.3412], ["Se", "4e", 0.2996, 0.6029, 0.2634], ["Se", "4e", 0.3679, 0.1637, 0.6675], ["I", "4e", 0.112, 0.1335, 0.9084]], "relaxed_in": "r²SCAN+rVV10", "starting_structure": "a calculated one from the Materials Project"}, "ground_state": {"method": "r²SCAN+rVV10", "program": "our DFT code", "energy_above_hull_meV_per_atom": 0, "magnetic_order": "none"}, "notes_on_the_results": {"notes": ["VASP then ran DD-RSH-CAM on three of the defect's structures and on the perfect cell, with the atoms held. Those are the states that were stable in r²SCAN or might become so, and the hybrid hasn't tested any other charge. The valence-band top is the perfect cell's highest level, moved by r²SCAN's step from its k-point to the true top, and the gap of 1.6 eV is DD-RSH-CAM's by our DFT code. These values leave out spin–orbit coupling, which narrows the ground state's gap by 0.17 eV. DD-RSH-CAM's share of exact exchange falls from 100% at short range to 10% at long range, which is the inverse of the crystal's electronic permittivity, and is half way between at 0.4 Å. Where a band edge is made of d levels whose shell isn't full, DD-RSH-CAM's gap can be far too wide: by 1 to 3 eV in the monoxides from MnO to NiO (Liu et al., 2020, J. Phys.: Condens. Matter 32, 015502). In our tests it is 0.7 eV too wide in TiO₂, whose shell is empty, and in LiCoO₂, whose cobalt has no moment, it is 6.5 eV where HSE06 gives 4.2.", "As the Fermi level rises through the gap, the defect's charge seems to go from +1 to 0, then −1. (+1/0) isn't settled, and came out 0.55 eV above the valence-band top and 1.01 eV below the conduction-band bottom. (0/−1) isn't settled, and came out 0.89 eV above the valence-band top and 0.67 eV below the conduction-band bottom.", "Counting from the valence-band top, the study from r²SCAN+rVV10's energies, in HSE06's gap of 1.4 eV, has (+1/0) at 0.70 eV; (0/−1) at 1.08 eV. That puts (+1/0) 0.75 eV and (0/−1) 0.36 eV below HSE06's conduction-band bottom.", "At a charge of +1, its 2 nearest Tc (at first 2.79 to 2.82 Å away) move about 0.05 Å outwards. At a charge of 0, with one unpaired electron, its 2 nearest Tc (at first 2.79 to 2.82 Å away) move about 0.05 Å outwards. At a charge of −1, with two unpaired electrons, its 2 nearest Tc (at first 2.79 to 2.82 Å away) move about 0.05 Å outwards.", "At a charge of 0 and −1 the host's own atoms have taken moments in the hybrid, which the runs without spin lack. That can make it far too stable, so these levels and energies can't be trusted.", "The remaining notes are on the crystal's structure and ground state.", "The ground state's band edges weren't searched for again with spin–orbit coupling, so its gap with that may be too wide.", "At its size, the gap in r²SCAN+rVV10 is typically 20 to 40% too narrow, by our tests, and can be under half the real one."]}, "run_times": {"this_property": ["Our DFT code, r²SCAN DFPT permittivity and Born charges with their ground state (32 atoms, 36 k-points, further k-points of its own for the field's response): 6.7 min on 16 vCPUs (Intel Xeon).", "Our DFT code, RPA@r²SCAN dielectric matrix at one q-point with its ground state (32 atoms, 2 k-points, 3,374 empty bands, 100 eV screening cutoff): 9.5 min on 16 vCPUs (Intel Xeon).", "Our DFT code, DD-RSH-CAM single point (32 atoms, 12 k-points): 7.4 min on 32 vCPUs (Intel Xeon).", "Our DFT code, DD-RSH-CAM's screened stand-in single point with band energies (32 atoms, 12 k-points, bands at 1 k-point): 11 min on 32 vCPUs (Intel Xeon).", "Our DFT code, r²SCAN single point (32 atoms, 12 k-points): 40 s on 4 vCPUs (Intel Xeon).", "Our DFT code, r²SCAN single point (32 atoms, 63 k-points): 25 s on 16 vCPUs (AMD EPYC).", "Our DFT code, r²SCAN single point with band energies, 3 runs (32 atoms): from 15 s (12 k-points, bands at 11 k-points) to 35 s (12 k-points, bands at 48 k-points) on 16 vCPUs, summing to 71 s.", "Our DFT code, HSE06 single point with band energies (32 atoms, 12 k-points, bands at 1 k-point): 7.4 min on 32 vCPUs (Intel Xeon).", "Our DFT code, r²SCAN DFPT Γ-point phonons, permittivity and Born charges with their ground state (32 atoms, 36 k-points, further k-points of its own for the field's response): 15 min on 16 vCPUs (Intel Xeon).", "pydefect, finite-size charge corrections, 16 runs: 2 to 4 s each on 4 vCPUs, summing to 36 s.", "Its runs, timed or not, include those on the perfect crystal, and the semilocal search for the defect's structures."]}}